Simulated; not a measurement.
{"formula": "Y5MgCo2", "space_group": "Immm", "property": "a calculation that gave no result", "of": {"calculation": "the spins' linear response", "settings": {"transition": "Néel", "functional": "r2SCAN"}}, "method": {"name": "the spins' linear response, for the crystal as relaxed in r²SCAN", "program": "dft"}, "notes": ["The remaining notes are on the crystal's structure and ground state.", "r²SCAN puts the magnetic metals Cr, Fe and Co too low in energy beside many of their compounds, so one that has been made can seem unstable, most of all where that element is among its competing phases."], "caution": "The crystal's structure or ground state is in some doubt; see the notes after the results.", "structure": {"cell": {"a": 3.924, "b": 7.192, "c": 14.911}, "sites": [["Y", "2a", 0, 0, 0], ["Y", "8l", 0, 0.2498, 0.3449], ["Mg", "2d", 0.5, 0, 0.5], ["Co", "4i", 0, 0, 0.1886]], "relaxed_in": "r²SCAN", "starting_structure": "a calculated one from the Alexandria database"}, "ground_state": {"method": "r²SCAN", "program": "dft", "energy_above_hull_meV_per_atom": 147, "magnetic_order": "antiferromagnetic", "kind_of_order_is_decided_in_this_method": false}, "notes_on_the_results": {"notes": ["The calculation in r²SCAN gave no ordering temperature. The response couldn't be completed, as happens where a moment dies on the finer mesh or the state is unstable, so there are no values.", "The remaining notes are on the crystal's structure and ground state.", "The magnetic order is undecided, since the lowest states are too close to rank with confidence. DFT often gives a metal weak moments that the real one lacks, so this one's may not be real."]}, "run_times": {"this_calculation": ["r²SCAN single point (16 atoms, 40 k-points, spin-polarised, light settings): 27 s on 16 vCPUs (Intel Xeon).", "r²SCAN single point with exchange couplings, stopped by an error (16 atoms, 252 k-points, spin-polarised): 3.7 min on 32 vCPUs (Intel Xeon).", "Together these used 2.1 vCPU-hours."]}}